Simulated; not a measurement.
{"property": "binding energies and charge levels of a defect pair", "host": "α-quartz SiO₂", "formula": "SiO2", "space_group": "P3_221", "defect": "F on a site of O next to Hf on a site of Si", "symbol": "F_O–Hf_Si", "method": "The defects' values and the gaps are calculated by DFT, and not measured. The main ones are the hybrid HSE06's, with PBE0's and r²SCAN's beside them where those were obtained. The program is the DFT code, a plane-wave PAW code, at 420 eV, with one mean-value k-point in each supercell. In every functional the cell is held at r²SCAN's lattice, and the host's sites and the distances between them are r²SCAN's. At each charge r²SCAN relaxed many starts in the small cell (sites, bonds made or broken, spins and random moves), and the best of those in the main cell. HSE06 then relaxed the best few at the charges that might be stable, with further starts where a carrier might settle on one atom. PBE0, whose gap is wider, relaxed HSE06's lowest states again. Charged cells have Kumagai and Oba's correction (Phys. Rev. B 89, 195205), by our own code, with the static permittivity. Band edges are the perfect crystal's in the same functional, a hybrid's from a coarse mesh plus r²SCAN's change to a fine one, and they aren't shifted to the measured gap. As a check of the size, r²SCAN's lowest structures were relaxed again in the large cell. There is no spin–orbit coupling, dispersion term or vibrational energy. Each run's spin is collinear and fixed. Open shells with no net spin were tried only on dangling bonds in a covalent crystal, or where some moments had turned over by themselves. Holes on separate anions were mostly tried only with parallel spins, so their net spin is undecided.", "known_error": "Against 60 measured levels of pairs, most of them in Si and none a deep one in an oxide, this method's HSE06 missed by 0.09 eV on average and by at most 0.42, so close levels or spins may be in the wrong order, and 14 of the 60 came out metastable or at or beyond a band's edge. Against 18 measured binding energies HSE06 missed by 0.21 eV on average and by at most 0.74, nearly always binding too strongly. Other functionals' values weren't checked against measurements. Levels in wide-gap oxides and nitrides are probably less sure, since they move with the share of exact exchange. The large cell moved about 95% of r²SCAN's levels and bindings by 0.09 eV or less, though it tends to move a layered host's further. Searching 61 defects again, with three times the random moves, found a lower state in HSE06 for 5 of them, by 0.2 to 0.5 eV, and at 7 of 183 stable charges.", "definitions": "The two parts are nearest neighbours of their kinds of site, and an interstitial lies beside its partner or on an atom beside it. A binding energy is the separate parts' energy less the pair's, so it's positive where they attract. At a fixed charge the parts share it in the cheapest way that their counted states allow, which may leave a hole (h⁺) or an electron (e⁻) to the crystal. At a given Fermi level each has its own stable charge, and electrons come and go at that level. A neutral defect is the lowest of its neutral state and its charged ones with their carriers given to the crystal, at the band's edge or self-trapped. Each charge has the lowest sites, shape and spin that were found for it, so a level may join states on unlike sites. Levels are thermodynamic. Stable charges, structures and unlabelled values are HSE06's. A level at or just beyond an edge is of a localised state, and may lie inside the real gap, above all where HSE06's is too narrow. Another functional's values are for the same charges, from its own valence band, and may lie outside its own gap. They're left out where no such state was obtained in it, or its lowest isn't counted. A state isn't counted if a carrier has over 30% of its weight spread on the far half of the atoms, so shallow, hydrogen-like levels are missing, and such a donor or acceptor shows as charged across the gap. Nor is one in which the host breaks down at an extreme charge, by joining its anions with more holes than the parts bring or by further atoms leaving their sites, though most that have a milder charge's shape do count, as do most pairs with v_O at +2. Such states weren't searched in full. A state's energy is its cell's less the perfect cell's, with its electrons exchanged at the valence band's top and no reservoir for its atoms. Its nearest atoms are in Å from its middle. An atom's moment is the spin in its share of the cell, which can be a neighbour's dangling bond's. A small v is a vacancy.", "notes_with_values_in_HSE06_unless_they_name_another_method": ["Some of these results are doubtful; see the notes after them."], "band_gap_eV": {"HSE06": 7.78, "PBE0": 8.55, "r2SCAN": 6.6}, "binding_energies": {"at_fixed_charge": [{"reaction": "F_O(+1) + Hf_Si(0) → F_O–Hf_Si(+1)", "binding_eV": {"HSE06": 0.95, "PBE0": 0.95, "r2SCAN": 0.95, "r2SCAN_in_the_large_cell": 0.92}}, {"reaction": "F_O(-1) + Hf_Si(0) → F_O–Hf_Si(-1)", "binding_eV": {"HSE06": 0.96, "PBE0": 0.97, "r2SCAN": 0.96, "r2SCAN_in_the_large_cell": 0.92}}], "by_fermi_level_in_HSE06": [{"fermi_level": "the valence band's top", "reaction": "F_O(+1) + Hf_Si(0) → F_O–Hf_Si(+1)", "binding_eV": {"HSE06": 0.95}}, {"fermi_level": "mid-gap", "reaction": "F_O(+1) + Hf_Si(0) → F_O–Hf_Si(+1)", "binding_eV": {"HSE06": 0.95}}, {"fermi_level": "the conduction band's bottom", "reaction": "F_O(-1) + Hf_Si(0) → F_O–Hf_Si(-1)", "binding_eV": {"HSE06": 0.96}}], "between_neutral_defects_in_HSE06": {"binding_eV": {"HSE06": 0.55}, "with_their_carriers_in_the_crystal": []}}, "stable_charges_in_HSE06": [1, -1], "charge_transition_levels": [{"transition": "(+1/-1)", "above_valence_band_eV": {"HSE06": 5.17, "PBE0": 5.57, "r2SCAN": 4.3, "r2SCAN_in_the_large_cell": 4.31}, "below_conduction_band_in_HSE06_eV": 2.61}], "levels_of_metastable_charges_between": [{"transition": "(+1/0)", "above_valence_band_eV": {"HSE06": 5.85, "r2SCAN": 4.88}, "below_conduction_band_in_HSE06_eV": 1.94}, {"transition": "(0/-1)", "above_valence_band_eV": {"HSE06": 4.5, "r2SCAN": 3.72}, "below_conduction_band_in_HSE06_eV": 3.28}], "parts_alone": {"F_O": {"stable_charges_in_HSE06": [1, -1], "charge_transition_levels": [{"transition": "(+1/-1)", "above_valence_band_eV": {"HSE06": 5.18, "PBE0": 5.58, "r2SCAN": 4.31, "r2SCAN_in_the_large_cell": 4.31}, "below_conduction_band_in_HSE06_eV": 2.6}], "levels_of_metastable_charges_between": [{"transition": "(+1/0)", "above_valence_band_eV": {"HSE06": 5.45, "PBE0": 5.85, "r2SCAN": 4.51, "r2SCAN_in_the_large_cell": 4.53}, "below_conduction_band_in_HSE06_eV": 2.33}, {"transition": "(0/-1)", "above_valence_band_eV": {"HSE06": 4.91, "PBE0": 5.3, "r2SCAN": 4.1, "r2SCAN_in_the_large_cell": 4.08}, "below_conduction_band_in_HSE06_eV": 2.88}]}, "Hf_Si": {"stable_charges_in_HSE06": [0], "charge_transition_levels": [], "levels_at_or_just_beyond_an_edge_in_HSE06": [{"transition": "(0/-1)", "above_valence_band_eV": {"HSE06": 7.77, "PBE0": 8.18, "r2SCAN": 6.81, "r2SCAN_in_the_large_cell": 6.85}, "below_conduction_band_in_HSE06_eV": 0.01, "below_conduction_band_in_PBE0_eV": 0.37}]}}, "states": [{"method": "HSE06", "charge": 1, "stable_for_fermi_levels_eV": [0.0, 5.17], "net_spin_μB": 0, "structure": "One F lies on a 2-fold site of O, with 1 Si at 1.57 Å. One Hf lies between the sites, with 6 O at 1.88 to 2.87 Å. A 4-fold site of Si is empty, 1.79 Å from the F and 1.51 Å from the Hf. Those two atoms are 3.26 Å apart.", "energy_eV": {"HSE06": -15329.953}, "of_which_Kumagai_Oba_correction_eV": 0.544, "nearest_atoms": ["F -1.01 0.72 -1.13", "Hf 0.95 -0.81 0.98", "Si -2.45 0.40 -1.70", "O 0.51 0.96 1.58", "O -0.82 -1.49 0.65", "O 1.76 -0.39 -0.67", "O 2.58 -0.68 2.54"], "next_state_found": {"method": "HSE06", "higher_by_eV": {"HSE06": 0.31}, "net_spin_μB": 0, "structure": "One F lies 0.58 Å from a 2-fold site of O, with 1 Si at 1.70 Å and 1 Hf at 2.05 Å. One Hf lies on a 4-fold site of Si, with 3 O at 1.88 to 1.89 Å and 1 F at 2.05 Å. Those two atoms are 2.05 Å apart."}}, {"method": "HSE06", "charge": 0, "stable_for_fermi_levels_eV": null, "net_spin_μB": 1, "structure": "One F lies between the sites, with 1 Hf at 2.00 Å, 1 Si at 2.19 Å and 5 O at 2.66 to 2.75 Å. One Hf lies 0.35 Å from a 4-fold site of Si, with 3 O at 1.91 to 1.92 Å and 1 F at 2.00 Å. A 2-fold site of O is empty, 1.08 Å from the F and 1.32 Å from the Hf. Those two atoms are 2.00 Å apart. Its largest moments, in μB, are 0.47 on Si, 0.15 on Hf and 0.14 on F.", "energy_eV": {"HSE06": -15324.106}, "of_which_Kumagai_Oba_correction_eV": 0}, {"method": "HSE06", "charge": -1, "stable_for_fermi_levels_eV": [5.17, 7.78], "net_spin_μB": 0, "structure": "One F lies between the sites, with 1 Hf at 1.96 Å, 7 O at 2.53 to 3.03 Å and 4 Si at 2.69 to 3.17 Å. One Hf lies 0.31 Å from a 4-fold site of Si, with 3 O at 1.94 to 2.00 Å and 1 F at 1.96 Å. A 2-fold site of O is empty, 1.65 Å from the F and 1.32 Å from the Hf. Those two atoms are 1.96 Å apart.", "energy_eV": {"HSE06": -15319.605}, "of_which_Kumagai_Oba_correction_eV": 0.153, "nearest_atoms": ["F 0.70 0.80 0.35", "Hf -0.73 -0.11 -0.63", "Si 0.42 -2.12 0.83", "O -2.02 1.16 0.08", "O 0.05 0.50 -2.32", "O -1.98 -1.43 -1.45"], "next_state_found": {"method": "HSE06", "higher_by_eV": {"HSE06": 0.12}, "net_spin_μB": 0, "structure": "One F lies between the sites, with 1 Hf at 1.98 Å, 3 Si at 2.38 to 3.06 Å and 6 O at 2.47 to 2.97 Å. One Hf lies 0.37 Å from a 4-fold site of Si, with 3 O at 1.93 to 1.97 Å and 1 F at 1.98 Å. A 2-fold site of O is empty, 1.43 Å from the F and 1.26 Å from the Hf. Those two atoms are 1.98 Å apart."}}, {"method": "HSE06", "charge": -2, "stable_for_fermi_levels_eV": null, "net_spin_μB": 1, "structure": "One Hf lies 0.40 Å from a 4-fold site of Si, with 3 O at 1.98 to 2.01 Å, 1 F at 2.17 Å and 1 Si at 2.60 Å. One F lies between the sites, with 1 Si at 1.90 Å, 1 Hf at 2.17 Å and 3 O at 2.35 to 2.44 Å. A 2-fold site of O is empty, 1.24 Å from the Hf and 1.76 Å from the F. Those two atoms are 2.17 Å apart. Its largest moments, in μB, are 0.42 on Hf and 0.21 on Si.", "energy_eV": {"HSE06": -15311.054}, "of_which_Kumagai_Oba_correction_eV": 0.978}], "search": {"charges_tried": [-3, -2, -1, 0, 1], "r2SCAN_relaxations_in_the_small_cell": 271, "r2SCAN_relaxations_in_the_main_cell": 43, "HSE06_relaxations": 15}, "host_crystal": {"lattice": "relaxed in r²SCAN", "primitive_cell_Å": ["4.9208 0.0000 0.0000", "-2.4604 4.2615 0.0000", "0.0000 0.0000 5.4165"], "atoms_Å": ["Si 2.3079 0.0000 3.6110", "Si -1.1539 1.9987 1.8055", "Si 1.3064 2.2628 0.0000", "O -1.0889 3.1153 2.9720", "O 0.3069 1.7608 1.1665", "O 0.7820 3.6469 4.7775", "O 3.2424 0.6146 2.4444", "O 1.3715 1.1462 4.2499", "O 2.7673 2.5007 0.6389"], "static_permittivity_in_r2SCAN_xx_yy_zz": [4.4, 4.4, 4.6], "supercells": {"small": {"atoms": 72, "nearest_image_Å": 10.1}, "main": {"atoms": 144, "nearest_image_Å": 13, "matrix": [[-2, 1, 0], [-2, -3, 0], [2, 1, 2]], "k_point": [0.23, -0.23, -0.25]}, "large": {"atoms": 288, "nearest_image_Å": 16.9}}}, "notes_on_the_results": {"notes_with_values_in_HSE06_unless_they_name_another_method": ["F_O(0) has more of the host's atoms off their sites than at +1, so its further carriers may be held by the rearranged host as much as by the defect.", "Hf_Si(-2) has a state in which atoms of the host have left their sites to take the further electrons, which isn't counted. It would lie under the more positive charges for a Fermi level above 7.18 eV."]}, "run_times": ["search of many r²SCAN relaxations, four at a time, in the small cell, 8 runs (72 atoms): 669 to 1,190 s each on 16 vCPUs (AMD EPYC).", "r²SCAN relaxation, in the main cell, 44 runs: 29 to 260 s each on 8 vCPUs (AMD EPYC, Intel Xeon).", "HSE06 band edges, in the primitive cell (9 atoms): 14 s on 32 vCPUs (AMD EPYC).", "r²SCAN band edges, in the primitive cell, 2 runs (9 atoms): 5 to 16 s each on 32 vCPUs (AMD EPYC).", "HSE06 relaxation, in the main cell, 16 runs: 5 to 16 s each on one H100.", "r²SCAN relaxation, in the large cell: 27 s on 32 vCPUs (AMD EPYC).", "r²SCAN relaxation, in the large cell, 2 runs: 6 s each on one H100.", "PBE0 relaxation, in the main cell, 3 runs: 5 to 6 s each on one H100.", "PBE0 band edges, in the primitive cell (9 atoms): 12 s on 32 vCPUs (AMD EPYC)."]}